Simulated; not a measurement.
{"formula": "CuNiAlF6", "space_group": "P-31c", "property": "magnetic ordering temperature, exchange couplings and magnons", "method": {"name": "r²SCAN+U (U = 2.4 eV on Ni) fit to collinear orders' energies, with a classical Monte Carlo", "program": "The DFT code and UppASD 6.0.2", "known_error": "On oxides and fluorides with a U it was mostly too low, and came within a quarter of the measured ordering temperature for 7 of 9 in our first test but only 1 of 11 in a second, where it gave 0.1 to 2 times the measured one, and it was far too high for a ferromagnetic iodide."}, "notes": ["These values belong to the calculated collinear order, which may well not be the real one, and another order would have others.", "The couplings are from the energies of collinear orders, with the relaxed crystal held. 11 runs were made, in cells of up to 36 atoms. The k-meshes have 24 to 48 points.", "The model leaves out anisotropy, which can hold a collinear order against a small gain.", "The Curie–Weiss temperature is much rougher than an ordering temperature, and can have the wrong sign where couplings compete.", "A coupling's neighbours are the number of such pairs that an atom of its first site has, on average.", "With the same couplings, quantum spins S would have mean-field and Curie–Weiss temperatures (S + 1)/S times as large as these classical ones.", "With a U the couplings and magnons may still be too strong. Classical spins order too low, which can hide that in the temperature.", "The remaining notes are on the crystal's structure and ground state.", "In our tests on five chlorides and bromides, the gap in r²SCAN with a U was up to 1.5 eV too narrow. We have tested no fluoride, whose gap may be several eV too narrow.", "r²SCAN+U can choose the wrong magnetic order, or give one to a crystal that really has none."], "caution": "Some of these results are doubtful; see the notes after them.", "values": {"neel_temperature_K": null, "mean_field_temperature_K": null, "curie_weiss_temperature_K": -0.46, "model_keeps_the_order": false, "magnon_bandwidth_meV": null, "mean_spins_with_what_they_induce_μB": {"Ni": 2.0}, "chief_couplings": [{"pair": "Ni–Ni", "distance_Å": 5.07, "neighbours": 6, "spins": "parallel", "J_meV": 0.0}, {"pair": "Ni–Ni", "distance_Å": 5.46, "neighbours": 6, "spins": "opposed", "J_meV": -0.03}, {"pair": "Ni–Ni", "distance_Å": 7.45, "neighbours": 6, "spins": "opposed", "J_meV": 0.01}]}, "structure": {"cell": {"a": 5.07, "c": 9.211}, "sites": [["Cu", "2b", 0, 0, 0], ["Ni", "2c", "1/3", "2/3", 0.25], ["Al", "2d", "2/3", "1/3", 0.25], ["F", "12i", 0.0292, 0.3767, 0.6402]], "relaxed_in": "r²SCAN+U (U = 2.4 eV on Ni)", "starting_structure": "a calculated one from the Alexandria database"}, "ground_state": {"method": "r²SCAN+U", "program": "dft", "energy_above_hull_meV_per_atom": 138, "magnetic_order": "antiferromagnetic", "kind_of_order_is_decided_in_this_method": false}, "notes_on_the_results": {"notes": ["They are fitted to E = −Σ J e·e over pairs of unit vectors, so a positive J favours parallel spins. There are 4 couplings, out to 9.2 Å, which take in those of longer bonds. Of the couplings, 1 is too small to tell from none, and taken as none. The fit has no separate term for 3 bonds within that reach, the shortest at 8.78 Å, so their couplings are either missing or taken in by others. The fit misses the energies by 0.00 meV per spin, where those energies span 0.13 meV per spin.", "All of one atom's couplings add up to: Ni +0.10 meV. In such a sum each counts as positive where it favours this order. In the model, parallel spins lie 0.11 meV per spin above this order, with the structure held.", "Cooled in UppASD, the model ends in another collinear order, 0.01 meV per spin below this order. That gain is 21.8% of the cooled state's energy. In that state the Ni–Ni pairs at 5.46 Å that are opposed in this order have a mean cosine of −0.33, and the Ni–Ni pairs at 7.45 Å that are opposed in this order have a mean cosine of +1.00.", "In a classical Monte Carlo (UppASD) the cooled state orders at 0.24 K, against 0.50 K in mean field. Since that state isn't the collinear order that was calculated, neither of its temperatures is given as a value.", "The remaining notes are on the crystal's structure and ground state.", "The magnetic order is undecided, since the lowest states are too close to rank with confidence."]}, "run_times": {"this_property": ["r²SCAN+U single point, 2 runs (18 atoms, 48 k-points, spin-polarised): 8 to 12 s each on 4 vCPUs (AMD EPYC).", "r²SCAN+U single point, 9 runs (36 atoms, spin-polarised): from 10 s to 23 s (both of those: 24 k-points) on 16 vCPUs (AMD EPYC), summing to 2.3 min.", "UppASD, classical Heisenberg Monte Carlo temperature scan with the model's ground state (2 spins and 18 couplings per cell, supercells of some thousands of spins): 28 s on 16 vCPUs (AMD EPYC).", "Together these used 46 vCPU-minutes."]}}